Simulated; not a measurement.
{"fragment": "Cl", "formula": "Cl", "covered_by": "C*, 15 in the cell, or 10.7 a nm²", "face": "Al₃Ti(110)", "about": "Part of a network of reactions for the thermal atomic layer deposition of Al3Ti on itself. The slab was cut from the crystal at rev-vdW-DF2's lattice (a = 3.833, c = 8.610 Å), and is 8.1 Å thick, with its lowest 57% of atoms held and Al outermost. In rev-vdW-DF2 it had the lowest surface energy of 23 endings of 9 low-index faces that aren't polar, each in its smallest cell, at chemical potentials midway between those of the film's equilibria with its two neighbouring solids. In rev-vdW-DF2's tests of this slab with Cl, CO and an adatom, a finer k-mesh than the energies' moved an energy of adsorption by up to 0.03 eV (1.9%), a wider cell (where the site was the same) by 0.007 eV (0.5%), and more held layers by 0.07 eV (4.5%), where the percentages are of those energies' mean size.", "method": "Plane-wave PAW DFT in our DFT code. rev-vdW-DF2 made the structures and vibrations, from starts that learned potentials proposed, and r²SCAN+rVV10, optB88-vdW and RPBE are single points on those structures. optB88-vdW is close kin to rev-vdW-DF2, so their agreement shows little. RPBE has no dispersion, so it binds large fragments too weakly, to the slab and to each other. A star marks what is adsorbed. Energies are electronic, with no zero-point energy unless they say so. PET-MAD ran with D3 dispersion. The slab is Al66Ti18, with its lowest 48 atoms held, in a cell of 1.40 nm² by 25 Å, with a dipole correction. Its k-mesh is 2×2 shifted for structures and 3×3 shifted for energies, which are extrapolated from a Gaussian smearing of 0.2 eV. Each energy had a search for lower electronic states. rev-vdW-DF2's also tested for a magnet, and the other methods have spin only where it found one. In a bond or a structure the slab's atoms are marked (s) and the layer's (l), and z is from the slab's highest atom under the layer alone. Atoms count as bonded within 1.22 times the sum of their covalent radii plus 0.1 Å, and hollows of different stacking aren't told apart. Wavenumbers are with the slab held still, so by the reduced mass the stretch of a bond to one of its atoms is too low, by up to about half where that atom is much the lighter. The layer is held still too, so the stretch of a heavy atom's bond to one of its light atoms can be several times too low. The layer's copies are spectators, and whatever the equation names is added to them. Every structure has that same count, which stay whole on the slab but are arranged anew, and its energy is taken against the layer alone, as its own search arranged it, which needn't be the lowest way. What is added can squeeze the spectators into the rest of a small cell, which can cost more than on a wide face at this coverage. Only a metal atom that is added, bare or in a complex, may bond to spectators, and not if one of its ligands is their like. Any other bond to one counts as another species, and so as another step. Whether such a layer would form, or last at a process's temperature, isn't tested here.", "the_layer_alone_in_rev-vdW-DF2": {"copies_by_their_bonds": {"C to 4 Al and 1 Ti": 6, "C to 3 Al and 1 Ti": 4, "C to 4 Al and 2 Ti": 3, "C to 5 Al and 1 Ti": 2}, "copies_under_a_slab_atom": 9, "it_rebuilds_the_face": "It moves atoms of the slab by up to about 1.7 Å."}, "known_errors": ["Against 9 binding energies of H, O and small molecules on Ru, Rh and Ir, derived from measurements, the mean absolute error was 0.33 eV (29% of the mean size) in rev-vdW-DF2, 0.49 (43%) in r²SCAN+rVV10, 0.33 (29%) in optB88-vdW and 0.29 (25%) in RPBE. In rev-vdW-DF2, all of them were too strong. RPBE's error is mostly that of NH₃ and two alkanes, which it binds too weakly or not at all. In rev-vdW-DF2, 7 differences between them of over 0.2 eV (0.61 on average) were 25% off, and 100% had the right sign. So rev-vdW-DF2 missed our pass mark (0.2 eV and 25%, with differences under 50% off and 85% right in sign). Trends between faces are barely tested. No measured case had a halogen, a precursor or a large ligand, or was on Mo or a compound.", "That check is of clean faces. Among spectators only two values were checked, water's binding among O on Ru and CO's barrier to burning among O on Rh (with 0.44 of a layer, against the measured 0.5), and the mean absolute error was 0.18 eV (20% of the mean size) in rev-vdW-DF2, 0.33 (37%) in r²SCAN+rVV10, 0.18 (21%) in optB88-vdW and 0.27 (30%) in RPBE. These are too few for a pass.", "A lower arrangement may exist. A fragment that is no step's reactant has seldom had such a start.", "Of 161 random states and tops on covered faces, a search twice as long from another seed found one lower by over 0.1 eV for 29 (18%), by 1.12 eV at most, and only a higher one for 25. It found one for 1 of the 2 that had none.", "In 14 random cases with no spin in the narrower cells, VASP's r²SCAN+rVV10 gave the saddles' heights over their two ends within 0.008 eV of this program's on average (1.0% of their mean size), and 0.04 eV at worst."], "search": "The learned potential PET-MAD relaxed 118 starts, and then 64 changes to the lowest. Some were set aside, as two spectators came within bonding distance (53 starts); one of the slab's atoms left its site (2 starts). Another learned potential relaxed the lowest again. DFT relaxed 5 of the proposed structures.", "reaction": "Cl(g) → Cl*", "its_energy_eV": {"covered": {"rev-vdW-DF2": -4.76, "r²SCAN+rVV10": -4.97, "optB88-vdW": -4.76, "RPBE": -4.38, "range": "0.59 eV, 13% of their mean size (0.21 eV without RPBE)", "signs": "agree"}, "clean": {"rev-vdW-DF2": -3.7, "r²SCAN+rVV10": -3.74, "optB88-vdW": -3.7, "RPBE": -3.33}}, "rise_from_the_clean_face_eV": {"rev-vdW-DF2": -1.06, "r²SCAN+rVV10": -1.23, "optB88-vdW": -1.06, "RPBE": -1.05, "range": "0.18 eV, 16% of their mean size (0.17 eV without RPBE)", "signs": "agree"}, "in_rev-vdW-DF2": {"bonded": "Cl to 2 Al", "bonded_on_the_clean_face": "Cl to 2 Al", "bonds_to_the_slab_Å": {"Cl1–Al(s)": [2.32, 2.41]}, "bader_charge_e": "not given, as its basins were doubtful", "work_function_eV": {"the_layer_alone": 4.12, "with_it": 4.14}, "wavenumbers_cm-1": "87 129 253", "to_the_nearest_spectators_Å": ["Cl1–C(l) 3.18", "Cl1–C(l) 3.71", "Cl1–C(l) 3.75"], "structure_Å": "Cl1 0.00 0.00 1.44; Al(s) -1.43 0.48 -0.32; Al(s) 1.46 -0.07 -0.47; C(l) 0.08 0.54 -1.70; C(l) 2.70 1.67 -0.48; C(l) -2.40 -0.92 -1.29"}, "notes_on_the_results": {"doubts": ["Cl*, with the layer, moves an atom of the slab by about 1.48 Å, so it doesn't simply lie on the face as that was cut."]}, "run_times": ["a search for a fragment's layers with the learned potential PET-MAD (108 atoms): 3,898 s on 16 vCPUs (AMD EPYC).", "anneals by molecular dynamics, and relaxations with a learned potential, and not DFT (99 atoms): 114 s on one shared H100.", "relaxations with a learned potential, and not DFT, 2 runs (99 to 100 atoms): 2 s each on one shared H100.", "rev-vdW-DF2 relaxation of a slab in our DFT code, 10 runs (99 to 100 atoms): 71 to 182 s each on 16 vCPUs (AMD EPYC, Intel Xeon).", "rev-vdW-DF2 single point on a slab in our DFT code, with a search for lower electronic states, 7 runs (99 to 100 atoms): 22 to 460 s each on 16 vCPUs (AMD EPYC, Intel Xeon).", "a search for a fragment's poses with the learned potential PET-MAD (85 atoms): 44 s on 16 vCPUs (AMD EPYC).", "a search for a fragment's poses among spectators with the learned potential PET-MAD (100 atoms): 849 s on 16 vCPUs (Intel Xeon).", "r²SCAN+rVV10 single point on a slab in our DFT code, with a search for lower electronic states, 3 runs (99 to 100 atoms): 99 to 268 s each on 16 vCPUs (AMD EPYC, Intel Xeon).", "optB88-vdW single point on a slab in our DFT code, with a search for lower electronic states, 3 runs (99 to 100 atoms): 38 to 63 s each on 16 vCPUs (AMD EPYC, Intel Xeon).", "RPBE single point on a slab in our DFT code, with a search for lower electronic states, 3 runs (99 to 100 atoms): 32 to 88 s each on 16 vCPUs (AMD EPYC, Intel Xeon).", "rev-vdW-DF2 force constants of an adsorbate by finite differences in our DFT code (100 atoms): 107 s on 16 vCPUs (AMD EPYC)."]}